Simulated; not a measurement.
{"formula": "HfFeRuSi", "space_group": "F-43m", "property": "piezoelectric response", "method": {"name": "r²SCAN, from the Berry phases and stresses of strained cells, the Born charges and the vibrations at Γ, at 0 K", "program": "dft", "known_error": "In our tests of r²SCAN on three crystals like wurtzite, d₃₃ was 2 to 20% from the measured one, and a soft crystal's coefficients, or those whose electrons' and atoms' parts largely cancel, can be much further off."}, "notes": ["The coefficients are the independent ones of one domain, in Voigt's notation, with x along a and y in the plane of a and b. e is for a held strain, and d for a free crystal. Both change sign in the inverted crystal.", "The values leave out spin–orbit coupling.", "The remaining notes are on the crystal's structure and ground state.", "r²SCAN puts the magnetic metals Cr, Fe and Co too low in energy beside many of their compounds, so one that has been made can seem unstable, most of all where that element is among its competing phases.", "In an intermetallic compound, boride, carbide or silicide of a transition metal, the gap in r²SCAN can be too wide as well as too narrow."], "structure": {"cell": {"a": 6.019}, "sites": [["Hf", "4a", 0, 0, 0], ["Fe", "4c", 0.25, 0.25, 0.25], ["Ru", "4d", 0.75, 0.75, 0.75], ["Si", "4b", 0.5, 0.5, 0.5]], "relaxed_in": "r²SCAN", "starting_structure": "a calculated one from the Open Quantum Materials Database"}, "values": {"largest_longitudinal_e_C_per_m2": 0.32, "largest_longitudinal_d_pC_per_N": 1.5, "largest_shear_d_pC_per_N": 2.6, "size_of_hydrostatic_d_pC_per_N": 0.0, "largest_longitudinal_g_mV_m_per_N": 3.4, "largest_thickness_coupling_k2_percent": 0.1, "largest_shear_thickness_coupling_k2_percent": 0.2, "largest_clamped_film_e31f_C_per_m2": 0.34, "largest_harvesting_figure_GPa": 0.27, "e_C_per_m2": {"e14": 0.28}, "d_pC_per_N": {"d14": 2.6}, "elastic_constants_GPa": {"C11": 423, "C12": 142, "C44": 109}}, "ground_state": {"method": "r²SCAN", "program": "dft", "energy_above_hull_meV_per_atom": 198, "magnetic_order": "none"}, "notes_on_the_results": {"notes": ["The longitudinal e is largest in size along [111], at +0.32 C/m². Of that, +0.03 comes from the electrons with the atoms held, and +0.29 from the atoms' shifts, to which the vibration at 265 cm⁻¹ (73% Si and 21% Fe, by kinetic energy) gives +1.31.", "A plate's most nearly longitudinal thickness vibration has a coupling k² of up to 0.1%, with the plate's normal along [111]. Along it, the static permittivity with the cell held is 49.0, and the stiffness against stretching is 381 GPa. A shear thickness vibration's k² is up to 0.2%, with the normal along [110]. Its motion is along (x, y, z) = (0.00, 0.00, 1.00), with an e of 0.28 C/m² in size and a stiffness at zero field of 109 GPa. The static permittivity along that normal is 49.0.", "In a film that its substrate holds in the plane, the transverse coefficient e₃₁,f, which is the charge on its faces for a stretch in the plane, is up to 0.34 C/m² in size, with the film's normal along (x, y, z) = (0.42, 0.42, 0.81). With that normal, e₃₁,f is −0.34 C/m² for a stretch along (x, y, z) = (0.71, −0.71, 0.00), against −0.12 for one across that. Of the −0.34, −0.03 comes from the electrons with the atoms held, and −0.31 from the atoms' shifts, to which the vibration at 265 cm⁻¹ (73% Si and 21% Fe, by kinetic energy) gives −1.40. The harvesting figure e₃₁,f²/ε is up to 0.27 GPa, with the normal along (x, y, z) = (0.42, 0.42, 0.81), where the film's relative permittivity is 49.0.", "In size, the largest longitudinal d is 1.5 pC/N, along [111]. The largest voltage coefficient g of a plate with electrodes on its faces, which is d over the free crystal's permittivity, both along its normal, is 3.4 mV m/N, along [111]. The largest shear coefficient of any cut is 2.6 pC/N in size, with the field along [001], and the shear in the plane normal to the field. The crystal isn't polar, so an equal pressure on all sides gives no polarisation."]}, "run_times": {"this_property": ["r²SCAN DFPT Γ-point phonons, permittivity and Born charges with their ground state (4 atoms, 9×9×9 k-mesh, 12×12×12 k-mesh for the density and further k-points of its own for the field's response): 32 s on 4 vCPUs (AMD EPYC).", "r²SCAN single point with Berry-phase polarisation, 3 runs (4 atoms, 11×11×11 k-mesh): 4 to 11 s each on 4 vCPUs (AMD EPYC), summing to 25 s.", "Together these used 3.8 vCPU-minutes."]}}